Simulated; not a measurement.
{"formula": "KPuO(PO4)", "space_group": "C2/c", "property": "relaxed structure and formation energy", "method": {"name": "r²SCAN+U (U = 1 eV on Pu)", "program": "dft", "known_error": "On 18 oxides and halides of Np and Pu in our tests, each left out of the fit of its elements' energies, it missed measured formation enthalpies by 0.04 eV per atom on average, but, partly against estimated enthalpies, it put some halides 0.05 to 0.27 too low."}, "notes": ["A learned potential took the relaxation's first steps, and DFT finished it. No distortion of lower symmetry was looked for, except any that an order of spins or orbitals brings, so the crystal may be unstable against one.", "The values with spin–orbit coupling rest on a further run, with no atom moved and the spins started along c. All the others leave it out.", "The hull is built from a list of measured and predicted phases of these elements, in the same method. Most of those were relaxed by a learned potential and then loosely by DFT, which in a few left the potential's cell as it was.", "The energies of the metals with a U, and of O₂, F₂ and Cl₂, each have a shift that is fitted to measured formation enthalpies.", "The density takes Pu's mass number as 244.", "A label such as O1 counts that element's sites, in the structure's order.", "The formation energy is relative to bcc K, Pu's fitted energy, black P (measured enthalpies usually start from red P or else from white P, which lies higher) and O₂'s fitted energy.", "Our list of phases has no other structure of this formula, so none was compared.", "The moments on plutonium are the spins alone, without the orbital moment, which opposes the spin and is usually as large or larger. The real moments on plutonium, and their order, may be quite different, or they may vanish.", "Plutonium has no stable isotope, so this crystal is radioactive.", "The formation energy isn't corrected for spin–orbit coupling.", "In our tests on NpO₂ and PuO₂, the gap in r²SCAN+U was 0.9 to 1.4 eV too narrow (against the measured gaps in McCleskey et al., J. Appl. Phys. 113, 013515, 2013).", "r²SCAN+U can choose the wrong magnetic order, or give one to a crystal that really has none."], "caution": "Some of these results are doubtful; see the notes after them.", "values": {"formation_energy_eV_per_atom": -2.916, "energy_above_hull_meV_per_atom": 25, "band_gap_eV": 1.43, "gap_is_direct": false, "least_direct_gap_eV": 1.44, "density_g_per_cm3": 5.33, "volume_Å3_per_atom": 15.34, "magnetic_order": "ferromagnetic", "kind_of_order_is_decided_in_this_method": false, "net_moment_μB_per_formula_unit": 4.0, "band_gap_with_spin_orbit_eV": 1.36, "dimensions_of_bonding": 3, "is_polar": false, "nearest_neighbours_Å": {"P–O": 1.55, "Pu–O": 2.08, "K–O": 2.55}, "neighbours": {"K": "7 O at 2.55 to 3.04 Å [2 more O at 3.62 Å]", "Pu": "6 O (2 at 2.08 and 4 at 2.33 Å, the nearest two 180° apart) [PuO₆ octahedron, uneven bonds, angles 82 to 98°]", "P": "4 O at 1.55 Å", "O1": "2 Pu at 2.08 Å (141° apart) and 1 K at 2.55 Å", "O2": "1 P at 1.55 Å, 1 Pu at 2.33 Å and 2 K at 2.81 and 3.04 Å", "O3": "1 P at 1.55 Å, 1 Pu at 2.33 Å and 1 K at 2.70 Å"}, "shortest_distances_of_other_pairs_Å": {"K–P": 3.32, "K–Pu": 3.65, "Pu–Pu": 3.92}, "lowest_mixture_of_other_formulas": [{"formula": "KPO3", "space_group": "P2_1/c", "share_of_atoms": 0.625, "formation_energy_eV_per_atom": -2.539, "structure_is_from": "the Materials Project"}, {"formula": "PuO2", "space_group": "Fm-3m", "share_of_atoms": 0.375, "formation_energy_eV_per_atom": -3.613, "structure_is_from": "the Materials Project"}], "energy_above_that_mixture_meV_per_atom": 25}, "structure": {"cell": {"a": 7.244, "b": 9.565, "c": 7.832, "beta": 115.19}, "sites": [["K", "4e", 0, 0.3388, 0.25], ["Pu", "4a", 0, 0, 0], ["P", "4e", 0, 0.6854, 0.25], ["O", "4e", 0, 0.0726, 0.25], ["O", "8f", 0.0839, 0.221, 0.6371], ["O", "8f", 0.1705, 0.4104, 0.8869]], "relaxed_in": "r²SCAN+U (U = 1 eV on Pu)", "before_relaxation": {"source": "a calculated one from the Alexandria database", "space_group": "C2/c", "cell": {"a": 7.291, "b": 9.623, "c": 7.845, "beta": 114.59}, "sites": [["K", "4e", 0, 0.3376, 0.25], ["Pu", "4a", 0, 0, 0], ["P", "4e", 0, 0.6846, 0.25], ["O", "4e", 0, 0.0687, 0.25], ["O", "8f", 0.0813, 0.2216, 0.6333], ["O", "8f", 0.1715, 0.4115, 0.8839]]}}, "notes_on_the_results": {"notes": ["Through its 6 O, Pu shares corners with 2 Pu (Pu–O–Pu 141°) and 4 P. Through its 4 O, P shares corners with 4 Pu. That count leaves out K.", "The magnetic order is undecided, since the lowest states are too close to rank with confidence.", "Occupations of the f shells' natural orbitals, out of 1 for each spin, with U = 1 eV on Pu: Pu, majority 0.99 × 2, 0.98 × 2, 0.25, 0.15, 0.11 and minority 0.16, 0.09 × 2, 0.04 × 2, 0.02, 0.00. These 5f orbitals are found without spin–orbit coupling, which would mix them, so the real states are combinations of them.", "The electrons with a U may settle in several states, and this is the lowest that a search found in this cell.", "The band gap is indirect, from the zone-boundary point k = (0, 1, 0) to a point near k = (0.26, 0, 0). Both edges of the gap belong to the majority spin. The least direct gap within one spin lies at Γ. Here k is in the reciprocal axes of the conventional cell."]}, "run_times": {"relaxation_and_ground_state": ["The learned potential PET-OMat, first guess at the structure, which DFT may not use (16 atoms): 7 s on 4 vCPUs (AMD EPYC).", "r²SCAN+U single point, 8 runs (16 atoms, spin-polarised): from 13 s (24 k-points, light settings) to 91 s (45 k-points) on 4 vCPUs, summing to 6.9 min.", "r²SCAN+U single point, 11 runs (spin-polarised): from 15 s (32 atoms, 24 k-points, light settings) to 3.2 min (32 atoms, 96 k-points) on 16 vCPUs, summing to 9.3 min.", "r²SCAN+U search for the lowest filling of the orbitals, 2 runs (16 atoms, 12 k-points, spin-polarised, light settings): 33 to 89 s each on 4 vCPUs (Intel Xeon).", "r²SCAN+U relaxation (16 atoms, 45 k-points, spin-polarised, 7 steps): 96 s on 16 vCPUs (Intel Xeon).", "r²SCAN+U single point with band energies, 3 runs (16 atoms, spin-polarised): from 26 s (30 k-points, bands at 18 k-points) to 72 s (192 k-points, bands at 108 k-points) on 16 vCPUs (Intel Xeon), summing to 2.6 min.", "r²SCAN+U+SOC single point with band energies (16 atoms, 30 k-points, bands at 18 k-points): 2.2 min on 16 vCPUs (Intel Xeon).", "Together these used 4.8 vCPU-hours."]}}